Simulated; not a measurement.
{"formula": "BiB3O6", "space_group": "P2_1/c", "property": "electric field gradients and quadrupole couplings", "method": {"name": "r²SCAN", "program": "dft", "known_error": "In our tests on 74 crystals, 83 quadrupole couplings of various elements lay typically 10% from the measured ones, and within 25% four times in five, though small ones can be far off."}, "notes": ["The gradients are for atoms at rest. Vzz is the tensor's principal value of largest size. A coupling is the size of eQVzz/h, for the isotope's tabulated quadrupole moment Q (Stone, IAEA, INDC(NDS)-0833, 2021, and for Bi arXiv:2503.19488). A site's number counts its element's sites in the structure's order. The gradients are calculated with harder PAW data than usual, which can change the gradients at elements other than Bi by about a tenth.", "Spin–orbit coupling is left out, which can move the gradients at and beside Bi. In our tests it moved some heavy elements' by next to nothing, and Bi's in Bi₂Se₃ by over half.", "The remaining notes are on the crystal's structure and ground state.", "With spin–orbit coupling a gap in r²SCAN is usually too narrow, so it needn't be nearer the real one than the gap without."], "caution": "Some of these results are doubtful; see the notes after them.", "structure": {"cell": {"a": 4.263, "b": 11.713, "c": 7.278, "beta": 91.02}, "sites": [["Bi", "4e", 0.1609, 0.1149, 0.3695], ["B", "4e", 0.2, 0.0926, 0.8687], ["B", "4e", 0.3105, 0.6253, 0.4348], ["B", "4e", 0.319, 0.6614, 0.7941], ["O", "4e", 0.1481, 0.6266, 0.6173], ["O", "4e", 0.1929, 0.5296, 0.3215], ["O", "4e", 0.2117, 0.7223, 0.3246], ["O", "4e", 0.2288, 0.5795, 0.9389], ["O", "4e", 0.3441, 0.1581, 0.7258], ["O", "4e", 0.3559, 0.1162, 0.0411]], "relaxed_in": "r²SCAN", "starting_structure": "a calculated one from the Materials Project"}, "values": {"sites": {"Bi": {"Vzz_1e21_V_per_m2": -35.9, "asymmetry": 0.44, "Vzz_axis": "at 37° to its shortest bond (to O)", "isotope": "209Bi", "quadrupole_coupling_size_MHz": 367, "highest_NQR_line_MHz": 60.2}, "B1": {"Vzz_1e21_V_per_m2": 0.76, "asymmetry": 0.28, "isotope": "11B", "quadrupole_coupling_size_MHz": 0.746, "highest_NQR_line_MHz": 0.378}, "B2": {"Vzz_1e21_V_per_m2": 0.56, "asymmetry": 0.77, "isotope": "11B", "quadrupole_coupling_size_MHz": 0.552, "highest_NQR_line_MHz": 0.302}, "B3": {"Vzz_1e21_V_per_m2": 0.75, "asymmetry": 0.26, "isotope": "11B", "quadrupole_coupling_size_MHz": 0.733, "highest_NQR_line_MHz": 0.371}, "O1": {"Vzz_1e21_V_per_m2": -12.7, "asymmetry": 0.07, "isotope": "17O", "quadrupole_coupling_size_MHz": 7.84, "highest_NQR_line_MHz": 2.35}, "O2": {"Vzz_1e21_V_per_m2": -9.68, "asymmetry": 0.49, "isotope": "17O", "quadrupole_coupling_size_MHz": 6.0, "highest_NQR_line_MHz": 1.72}, "O3": {"Vzz_1e21_V_per_m2": 9.05, "asymmetry": 0.96, "isotope": "17O", "quadrupole_coupling_size_MHz": 5.6, "highest_NQR_line_MHz": 1.49}, "O4": {"Vzz_1e21_V_per_m2": -7.54, "asymmetry": 0.51, "isotope": "17O", "quadrupole_coupling_size_MHz": 4.67, "highest_NQR_line_MHz": 1.34}, "O5": {"Vzz_1e21_V_per_m2": 9.15, "asymmetry": 0.63, "isotope": "17O", "quadrupole_coupling_size_MHz": 5.67, "highest_NQR_line_MHz": 1.59}, "O6": {"Vzz_1e21_V_per_m2": 9.27, "asymmetry": 0.94, "isotope": "17O", "quadrupole_coupling_size_MHz": 5.74, "highest_NQR_line_MHz": 1.53}}}, "ground_state": {"method": "r²SCAN", "program": "dft", "energy_above_hull_meV_per_atom": 0, "magnetic_order": "none"}, "notes_on_the_results": {"notes": ["By Löwdin's projections, Bi's p orbital along the axis of Vzz holds 0.56 electrons, and the two across it 0.46 each on average. These counts move charge from anions to cations, so they compare only between sites with like neighbours, and to about 0.03 electron. In our tests an imbalance of under 0.2 electron followed the gradient poorly.", "Where the asymmetry is near 1, Vzz's sign and axis say little.", "The remaining notes are on the crystal's structure and ground state.", "Without spin–orbit coupling, a wide gap in r²SCAN of an oxide of Bi is typically within about 10% of the measured edge of absorption."]}, "run_times": {"this_property": ["r²SCAN single point with electric field gradients (40 atoms, 120 k-points, 800 eV cutoff): 30 s on 16 vCPUs (AMD EPYC).", "r²SCAN single point (40 atoms, 120 k-points): 19 s on 16 vCPUs (AMD EPYC).", "Together these used 13 vCPU-minutes."]}}